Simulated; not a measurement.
{"formula": "Gd4Zn5Ge6", "space_group": "Cmc2_1", "property": "magnetic ground state among collinear orders", "method": {"name": "r²SCAN", "program": "dft", "known_error": "On compounds whose moments are Gd's in our tests, it told rightly whether a magnet has a net moment or is an antiferromagnet in 74 of 88, and gave a net moment to 14 of the 68 antiferromagnets. Its competing phases and elements may have used any of our builds. Put on one zero, their energies agreed within 0.13 meV per atom in nine of ten, but about one magnetic run in fifty ended in another state."}, "notes": ["The moments are spins alone, and a site's is that within a sphere whose radius is about 0.4 of its atom's shortest bond.", "A label such as Gd1 counts that element's sites, in the structure's order.", "The polarisation is averaged over about 0.1 eV.", "r²SCAN can choose the wrong magnetic order in a metal."], "caution": "Some of these results are doubtful; see the notes after them.", "values": {"magnetic_order": "ferrimagnetic", "kind_of_order_is_decided_in_this_method": false, "net_moment_μB_per_formula_unit": 0.0, "site_moments_μB": {"Gd1": 7.09, "Gd2": -7.09, "Gd3": -7.07, "Gd4": 7.05}, "spin_polarisation_at_fermi_level_percent": 2, "list_of_orders": [{"order": "spins opposed in none of the Gd1–Gd4 pairs at 3.71 Å, all of the Gd1–Gd2 pairs at 3.78 Å, all at 4.04 Å and none of the Gd3–Gd4 pairs at 4.18 Å", "energy_meV_per_magnetic_atom": -8.3}, {"order": "the ground state's order (spins opposed in none of the Gd1–Gd4 pairs at 3.71 Å, all of the Gd1–Gd2 pairs at 3.78 Å, all at 4.04 Å and all of the Gd3–Gd4 pairs at 4.18 Å)", "energy_meV_per_magnetic_atom": -8.2}, {"order": "spins opposed in half of the Gd1–Gd4 pairs at 3.71 Å, all of the Gd1–Gd2 pairs at 3.78 Å, all at 4.04 Å and half of the Gd3–Gd4 pairs at 4.18 Å", "energy_meV_per_magnetic_atom": -6.6}, {"order": "spins opposed in all of the Gd1–Gd4 pairs at 3.71 Å, all of the Gd1–Gd2 pairs at 3.78 Å, none at 4.04 Å and none of the Gd3–Gd4 pairs at 4.18 Å", "energy_meV_per_magnetic_atom": -5.4}, {"order": "parallel spins", "energy_meV_per_magnetic_atom": 0}]}, "structure": {"cell": {"a": 4.24, "b": 18.593, "c": 15.393}, "sites": [["Gd", "4a", 0, 0.018, 0], ["Gd", "4a", 0, 0.0319, 0.2618], ["Gd", "4a", 0, 0.1695, 0.8034], ["Gd", "4a", 0, 0.1763, 0.4456], ["Zn", "4a", 0, 0.1509, 0.1269], ["Zn", "4a", 0, 0.2993, 0.1254], ["Zn", "4a", 0, 0.3457, 0.7717], ["Zn", "4a", 0, 0.3507, 0.4809], ["Zn", "4a", 0, 0.4336, 0.1831], ["Ge", "4a", 0, 0.1138, 0.6187], ["Ge", "4a", 0, 0.2205, 0.9886], ["Ge", "4a", 0, 0.2251, 0.2635], ["Ge", "4a", 0, 0.4326, 0.629], ["Ge", "4a", 0, 0.4317, 0.9031], ["Ge", "4a", 0, 0.44, 0.3538]], "relaxed_in": "r²SCAN", "starting_structure": "a measured one from the Crystallography Open Database"}, "ground_state": {"method": "r²SCAN", "program": "dft", "energy_above_hull_meV_per_atom": 0}, "notes_on_the_results": {"notes": ["By their coarse meshes of k-points, the list's energies can be several meV off.", "The magnetic order is undecided, since the lowest states are too close to rank with confidence. One of them has a net moment of 7.0 μB per formula unit, and the values are for another. Its opposed Gd moments are equal, as in an antiferromagnet, and it counts as ferrimagnetic only because no symmetry relates their sites. Spins are parallel out to 3.71 Å, and opposed in all of the Gd1–Gd2 pairs at 3.78 Å and in none of the Gd2–Gd3 pairs at 3.80 Å.", "This is the lowest state found from 64 collinear starts. The list's distances and energies, per Gd, are from rougher runs with fewer k-points, on the structure relaxed from parallel spins. With the full k-points, and relaxed only where that promised a gain, this state lies 8.2 meV per Gd below parallel spins. Relaxing this order promised next to no gain, so its structure is the one to which the parallel start relaxed. The order that is lowest in the list ends 0.2 meV per Gd above this one. The list leaves out further states, from −6.3 up."]}}